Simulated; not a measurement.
{"formula": "Rb2Cu2TiS4", "space_group": "P4_2/mcm", "property": "relaxed structure and ground state", "method": {"name": "optB86b-vdW", "program": "VASP 6.6.1", "in_general": "The crystal is relaxed with density functional theory in VASP, a plane-wave PAW code, using optB86b-vdW, a nonlocal van der Waals functional, with spin. DFT starts from a learned potential's guess (PET-MAD or PET-OMat) where that lies near the starting structure, and from the starting structure too where the guess goes far. A few collinear magnetic orders are tried wherever a moment survives, and the relaxation keeps the starting symmetry unless such an order lowers it. All this is at 0 K, for perfectly ordered crystals, without zero-point energy, spin–orbit coupling or a Hubbard U. VASP gives the energies, forces and stresses, and our own optimiser moves the atoms and the cell, with the stress corrected for the finite cutoff."}, "values": {"volume_Å3_per_atom": 22.63, "density_g_per_cm3": 3.87, "formation_energy_eV_per_atom": -1.143, "band_gap_eV": 1.62, "least_direct_gap_eV": 1.88, "magnetic_order": "none"}, "structure": {"cell": {"a": 5.569, "c": 13.137}, "sites": [["Rb", "4i", 0.2609, 0.2609, 0], ["Cu", "4e", 0, 0.5, 0.25], ["Ti", "2b", 0, 0, 0.25], ["S", "8o", 0.2394, 0.2394, 0.3477]], "relaxed_in": "optB86b-vdW", "starting_structure": "a measured one from the Crystallography Open Database", "before_relaxation": {"space_group": "P4_2/mcm", "cell": {"a": 5.605, "c": 13.154}, "sites": [["Rb", "4i", 0.2631, 0.2631, 0], ["Cu", "4e", 0, 0.5, 0.25], ["Ti", "2b", 0, 0, 0.25], ["S", "8o", 0.2368, 0.2368, 0.348]]}}, "measured": ["Measured at 153 K: a = 5.605 Å and c = 13.154 Å (Huang and Ibers, Inorganic Chemistry, 2001; COD 4319681). The relaxed volume is 1.4% smaller. In the measured cell, the relaxed fractional coordinates put every atom within 0.03 Å of its measured place."], "notes_on_the_results": {"notes": ["Relaxed Rb₂Cu₂TiS₄: space group P4_2/mcm, 18 atoms in the primitive cell, 22.63 Å³ per atom, 3.87 g/cm³", "Neighbours: Rb has 8 S at 3.43 Å [RbS₈ cube]. Cu has 4 S at 2.35 Å and 2 Ti at 2.78 Å [CuS₄ tetrahedron, angles 104 to 114°]. Ti has 4 S at 2.28 Å and 4 Cu at 2.78 Å [TiS₄ tetrahedron]. S has 1 Ti at 2.28 Å, 2 Cu at 2.35 Å and 4 Rb at 3.43 Å. The shortest Rb–Rb distance is 3.77 Å, Rb–Cu 3.83 Å, Rb–Ti 3.87 Å and Cu–Cu 3.94 Å.", "Formation energy: −1.143 eV per atom, from bcc Rb (space group Im-3m), fcc Cu (space group Fm-3m), ω-Ti (space group P6/mmm; optB86b-vdW puts this form 11 meV per atom lower than hcp Ti) and orthorhombic S₈ (space group Fddd).", "Magnetism: no moments survive from a start with parallel spins.", "Band gap (optB86b-vdW): 1.62 eV, indirect, from M to Γ. The least direct gap is 1.88 eV, at Γ."]}, "run_times": {"this_calculation": ["VASP, optB86b-vdW single point, 2 runs (18 atoms): 2.1 min (64 k-points) and 2.3 min (16 k-points, spin-polarised, light settings) on 32 vCPUs (AMD EPYC).", "The learned potential PET-OMat, finite-difference Hessian to precondition DFT's relaxation (18 atoms): 9 s on 4 vCPUs (Intel Xeon).", "VASP, optB86b-vdW relaxation (18 atoms, 16 k-points, 4 steps): 3.6 min on 32 vCPUs (AMD EPYC).", "VASP, optB86b-vdW single point with band energies (18 atoms, 32 k-points, bands at 34 k-points): 2.5 min on 32 vCPUs (AMD EPYC).", "Together these used 5.6 vCPU-hours."]}}